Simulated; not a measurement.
{"formula": "Ca5Ge3", "space_group": "I4/mcm", "property": "surface energy and work function", "of": {"face": "(1 1 2)", "termination": "half a plane of Ca, with Ca at 0.60 Å beneath it as cut"}, "method": {"name": "r²SCAN on a slab", "program": "dft", "known_error": "In our r²SCAN tests, work functions were 0.2 eV too low on average and up to 0.7 (37 faces of 16 crystals), and five elements' mean surface energies within 21% of measurement; compounds' are untested."}, "notes": ["The surface stress is rough: in our test on one face of a metal, it went from 0.8 to 1.9 N/m with the mesh and the thickness.", "The cut leaves half of one plane on each side, and a face that ends in a whole plane can have very different values.", "The cut breaks 16.0 Ca–Ge (3.02 to 3.70 Å) and 12.0 Ca–Ca (3.50 to 3.90 Å) bonds per nm², for the two new faces together.", "The slab is bare and stoichiometric. A learned potential (PET-OMat) chose its cut and starting positions, from which r²SCAN relaxed it. A reconstruction may have been missed, and no other thickness was tried."], "caution": "The crystal's structure or ground state is in some doubt; see the notes after the results.", "values": {"surface_energy_J_per_m2": 0.76, "work_function_eV": 2.36, "tensile_surface_stress_averaged_over_directions_N_per_m": 0.7, "outer_atoms_move_out_from_slab_middle_A": {"Ca": -0.3}}, "structure": {"cell": {"a": 7.694, "c": 14.803}, "sites": [["Ca", "4c", 0, 0, 0], ["Ca", "16l", 0.1794, 0.6794, 0.139], ["Ge", "4a", 0, 0, 0.25], ["Ge", "8h", 0.3825, 0.8825, 0]], "relaxed_in": "r²SCAN", "starting_structure": "a measured one from the Crystallography Open Database", "slab": {"atoms": 48, "thickness_A": 13.2, "surface_cell": {"a": 9.19, "b": 10.88, "gamma": 90.0}}}, "ground_state": {"method": "r²SCAN", "program": "dft", "energy_above_hull_meV_per_atom": 1, "magnetic_order": "none"}, "notes_on_the_results": {"notes": ["Another cut of this face gives 0.79 J/m², as the mean of its two sides.", "The remaining notes are on the crystal's structure and ground state.", "The ground state's bands, in r²SCAN, touch or overlap only slightly, and that functional can close a real gap."]}, "run_times": {"this_property": ["The learned potential PET-OMat, first guess at the structure, which DFT may not use (16 atoms): 9 s on 4 vCPUs (AMD EPYC).", "The learned potential PET-OMat, screening and relaxations of candidate slabs, 3 runs (at most 112 atoms): from 62 s (1 face) to 4.0 min (14 faces) on 16 vCPUs, summing to 6.2 min.", "r²SCAN relaxation in a fixed cell, 5 runs (cell with vacuum): from 28 s (32 atoms, 25 k-points, 4 steps) to 3.8 min (48 atoms, 16 k-points, 5 steps) on 16 vCPUs (AMD EPYC), summing to 11 min.", "r²SCAN relaxation in a fixed cell (32 atoms, 25 k-points, cell with vacuum, 5 steps): 2.8 min on 4 vCPUs (Intel Xeon Platinum 8259CL).", "r²SCAN single point, 5 runs: from 1.7 min (32 atoms, 64 k-points, cell with vacuum) to 17 min (48 atoms, 30 k-points, cell with vacuum) on 4 vCPUs, summing to 34 min.", "r²SCAN single point, 5 runs: from 36 s (32 atoms, 64 k-points, cell with vacuum) to 2.6 min (32 atoms, 240 k-points) on 16 vCPUs (AMD EPYC), summing to 7.7 min.", "Together these used 9.0 vCPU-hours.", "These runs were for 6 cuts of its faces together."]}}